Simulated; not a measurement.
{"formula": "CaY2S4", "space_group": "Pnma", "property": "point defect", "of": {"defect": "Y vacancy", "site": ["Y", "4c", 0.3917, 0.25, 0.9168]}, "method": {"name": "r²SCAN supercell at one k-point, searched from several starting structures in PBEsol, corrected for its size, and set against HSE06's band edges", "program": "VASP 6.6.1, with our DFT code for the band edges and the permittivity, and pydefect 0.10.1 for the correction", "known_error": "This sort of defect wasn't checked systematically, but donors' levels deeper than 0.1 eV were 0.4 eV from measured ones on average, and anion vacancies' 0.6 eV, and localised holes were up to 0.8 eV too deep; formation energies were 0.5 eV off for Schottky and Frenkel pairs, nearly all in halides, and a like calculation of neutral oxygen vacancies was 0.8 eV off."}, "notes": ["The remaining notes are on the crystal's structure and ground state.", "The gap in r²SCAN is typically 20 to 30% too narrow, by our tests."], "caution": "Some of these results are doubtful; see the notes after them.", "structure": {"cell": {"a": 12.997, "b": 3.898, "c": 13.133}, "sites": [["Ca", "4c", 0.1298, 0.25, 0.0819], ["Y", "4c", 0.3541, 0.25, 0.2967], ["Y", "4c", 0.3917, 0.25, 0.9168], ["S", "4c", 0.0288, 0.25, 0.8824], ["S", "4c", 0.2442, 0.25, 0.4744], ["S", "4c", 0.2821, 0.25, 0.737], ["S", "4c", 0.4672, 0.25, 0.1173]], "relaxed_in": "r²SCAN", "starting_structure": "a calculated one from the Materials Project"}, "values": {"host_band_gap_eV": 2.47, "stable_charges": [3, 2, 1, -1, -2, -3], "further_charges_may_be_stable": true, "transition_levels": [{"charges": "+3/+2", "above_valence_band_eV": 0.16, "below_conduction_band_eV": 2.31}, {"charges": "+2/+1", "above_valence_band_eV": 0.34, "below_conduction_band_eV": 2.13}, {"charges": "+1/-1", "above_valence_band_eV": 0.96, "below_conduction_band_eV": 1.51}, {"charges": "-1/-2", "above_valence_band_eV": null, "below_conduction_band_eV": null}, {"charges": "-2/-3", "above_valence_band_eV": 1.21, "below_conduction_band_eV": 1.26, "kind": "hole localised at the defect"}], "formation_energy_with_fermi_level_at_valence_band_top_eV": {"+3": 1.68, "+2": 1.84, "+1": 2.17, "-1": 4.09, "-2": 5.07, "-3": 6.28}, "formation_energy_with_fermi_level_in_mid_gap_eV": 2.58, "growth_for_these_energies": {"favours_the_defect": "most", "chemical_potentials_from_elements_at_0_K_eV": {"Y": -6.02}, "in_equilibrium_with": ["elemental S", "solid CaS from the Materials Project"]}, "opposite_growth": {"chemical_potentials_from_elements_at_0_K_eV": {"Y": -1.96}, "in_equilibrium_with": ["solid CaS from the Materials Project", "solid Y₅S₆ from Alexandria"], "adds_to_formation_energy_eV": 4.07}, "unpaired_electrons": {"+3": 0, "+2": 1, "+1": 0, "-1": 0, "-2": 1, "-3": 0}, "capture_of_a_carrier": {"charge_before": -2, "captures": "electron", "zero_phonon_line_eV": 1.26, "relaxation_energy_eV": 0.63, "mean_phonon_energy_meV": 32, "huang_rhys_factor": 19.8, "classical_barrier_to_nonradiative_capture_eV": 0.16, "emission_peak_if_radiative_eV": 0.63, "emission_width_at_300_K_eV": 0.45}}, "ground_state": {"method": "r²SCAN", "program": "our DFT code", "energy_above_hull_meV_per_atom": 0, "magnetic_order": "none"}, "notes_on_the_results": {"notes": ["Charges from +3 to −3 were calculated, in a supercell of 84 atoms whose images lie 11.7 Å apart. There, at one mean-value k-point, away from Γ, VASP relaxed 55 defect structures with PBEsol, and then, with r²SCAN, the best at each charge that the defect held. A relaxation stops, often at its first step in the second functional, once it is predicted to gain under 4 meV more in the first or 8 meV in the second, and that gain is counted. One that runs out of steps may have up to 50 meV left. The size correction (after Kumagai and Oba) uses a static permittivity of 14.3 to 15.5 by axis. Of two sites it is on the one that is lowest at a charge of −3, by 0.10 eV in PBEsol. Its other charges were started only there, and on another site its levels may differ.", "Aligned by the mean electrostatic potential, HSE06's valence-band top lies 0.37 eV below r²SCAN's, and its conduction-band bottom 0.15 eV above r²SCAN's, whose gap is 1.94 eV with the supercell's settings. Unless it is said below, a deep level stays put while those edges move, so its depth changes by that edge's shift.", "The level (+1/−1) is where those two charges cross, but the charge 0 may be stable between them, since its hole might trap itself in so polar a crystal, and no distortion that would trap it was calculated. The charge of +1 may not be stable at all, since the state at a charge of 0 may lie lower. The level (−1/−2) isn't settled, since if the localised hole comes out too deep, it comes out too near the valence band. The crossing (−1/−3) doesn't depend on that, and lies 1.10 eV above the valence-band top. At the level (−2/−3) the hole is localised on a single S (one with 2 Ca and 2 Y neighbours). Its energy is taken from the orbital that it empties, in the distorted cell with that orbital filled, since r²SCAN would spread it out, and moves with the valence-band top from r²SCAN to HSE06.", "At a charge of −3, its 6 nearest S (at first 2.71 to 2.81 Å away) move by 0.1 to 0.4 Å outwards. At a charge of −1, its 6 nearest S (at first 2.71 to 2.81 Å away) move by 0.1 to 0.9 Å outwards, and two S have formed a bond of 2.11 Å. At a charge of +1, one S atom nearby moves 2.8 Å, into the empty site, and then has 2 S at 2.10 Å. At a charge of +2, with one unpaired electron and 70% of the atoms' spin on two S, one S atom nearby moves 3.1 Å, into the empty site, and then has 2 S at 2.06 Å. At a charge of +3, one S atom nearby moves 3.0 Å, into the empty site, and then has 3 S at 2.08 to 2.15 Å. At a charge of −2 the defect has the localised hole. 56% of its orbital is on one S, with 17% on another S nearby. The first S's 2 bonds to Y, of 2.65 Å, lengthen by 0.15 Å, and its 2 bonds to Ca, of 2.91 Å, lengthen by 0.03 Å. The S moves 0.19 Å relative to those neighbours.", "At a charge of −2 the defect can capture an electron from the conduction-band bottom, which frees 1.26 eV. The atoms then move, by 2.6 amu^½ Å in mass-weighted distance, and give 0.63 eV to phonons, so the emission peaks at 0.63 eV. Of that relaxation, 0.16 eV is the correction for the cell's size, mostly for the ions' polarisation beyond it. The motion and its forces are only those within the cell. By the forces that set off that motion, the phonons' mean energy is 32 meV, and so the Huang–Rhys factor is 20. That makes the band 0.33 eV wide at half its height in the cold, and 0.45 eV at 300 K. The two states' parabolas cross 0.16 eV up, which is the classical barrier to capture without light. Any error in HSE06's gap passes into these energies. Stiff modes rule the phonons' mean energy, so the Huang–Rhys factor is a lower bound. In our tests in GaN, this method's emission peaks were 0.15 to 0.9 eV too low.", "At a charge of −1 or above, the vacancy's holes can bond the anions around it in many ways. So further starting structures brought those anions together, or moved one towards the empty site. The most promising new structures, if any, were also relaxed in r²SCAN, and count where it finds them clearly lower. A still lower one isn't ruled out. That near the valence-band top, and at so high a charge, (+3/+2) may not lie in the gap at all, given the error of the correction for the cell's size.", "These further numbers aren't settled. A state at a charge of 0 isn't counted, since this method can't put a further, loosely held hole on the same footing as the trapped first one. If it is counted, then by r²SCAN's own states, at +3, +2, +1, 0, −1, −2 and −3, without the trapped one, the metastable (0/−1) lies 0.53 eV above the valence-band top.", "With the Fermi level at the conduction-band bottom, Ca on Y's site and a distant vacancy of Ca together cost 1.0 eV less, so there this vacancy may turn into such a pair.", "These numbers aren't settled, and are only for information. Counted from the valence-band top, the runs put the level (−1/−2) at 0.98 eV.", "With the Fermi level less than 0.37 eV below the conduction-band bottom its energy is below zero, so it would form until it had pushed the Fermi level back.", "The level (+3/+2) lies inside r²SCAN's own valence band, and would leave the gap if it moved with that edge to HSE06's. The level (+2/+1) lies inside r²SCAN's own valence band, and would leave the gap if it moved with that edge to HSE06's. The charges +2 and −2 are stable by 0.11 eV at most, which is within this method's error, so they may not all be stable. At a charge of +3 it has in effect become S on Y's site beside a vacancy of S. No barrier to that change was calculated, so a plain vacancy may persist, with other levels. Only the nearest neighbours are listed, so longer bonds may be left out. HSE06 often makes so wide a gap too narrow, by a few tenths of an eV or, in the widest, by over 2 eV, so levels may lie further from one edge or both than is given, and one just inside the true gap may be missed. The edges' error also passes into the formation energies of charged states, and of those with a shallow or localised carrier.", "The remaining notes are on the crystal's structure and ground state.", "Learned potentials relaxed some other structures of this formula and put them higher, and DFT didn't calculate them, so one may still be lower."]}, "run_times": {"this_property": ["Our DFT code, r²SCAN single point (28 atoms, 20 k-points): 20 s on 4 vCPUs (AMD EPYC).", "Our DFT code, HSE06 single point (28 atoms, 24 k-points): 3.9 min on 32 vCPUs (AMD EPYC).", "Our DFT code, r²SCAN single point with band energies (28 atoms, 32 k-points, bands at 4 k-points): 10 s on 16 vCPUs (AMD EPYC).", "Our DFT code, r²SCAN DFPT Γ-point phonons, permittivity and Born charges with their ground state (28 atoms, 24 k-points, further k-points of its own for the field's response): 3.6 min on 16 vCPUs (AMD EPYC).", "pydefect, finite-size charge corrections, 66 runs: 2 to 4 s each on 4 vCPUs, summing to 2.5 min.", "Its runs, timed or not, include those on the perfect crystal, and any on an element, but not those behind its hull of competing phases."]}}